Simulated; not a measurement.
{"formula": "Cs2CuCl4", "space_group": "Pnma", "property": "the elastic constants, and the bulk, shear and Young's moduli", "method": {"name": "small strains, starting from the crystal as relaxed in revTPSS", "program": "VASP 6.6.1", "run_in": "revTPSS", "as_run": ["VASP strained the relaxed crystal, in revTPSS."], "in_general": "The cell is strained slightly along each independent direction, its atoms are relaxed, and the elastic constants are read from the stresses, in the ground state's own method and magnetic order. The moduli are Hill's means for a dense polycrystal at 0 K. They say how a perfect crystal gives at first, and nothing of when it yields or breaks. Our DFT code, VASP or ABINIT gives the forces and stresses, and our own scripts fit the constants to them. Outside our DFT code they also relax the atoms, and they correct VASP's stress for its cutoff."}, "notes": ["VASP strained the relaxed crystal, in revTPSS."], "structure": {"cell": {"a": 9.979, "b": 7.739, "c": 12.446}, "sites": [["Cs", "4c", 0.0126, 0.25, 0.173], ["Cs", "4c", 0.1306, 0.25, 0.6013], ["Cu", "4c", 0.2309, 0.25, 0.9168], ["Cl", "4c", 0.0104, 0.25, 0.8746], ["Cl", "4c", 0.3477, 0.25, 0.0728], ["Cl", "8d", 0.2149, 0.016, 0.3613]], "relaxed_in": "revTPSS", "starting_structure": "a measured one from the Crystallography Open Database"}, "values": {"bulk_modulus_in_GPa": null, "shear_modulus_in_GPa": null, "Young's_modulus_in_GPa": null}, "notes_on_the_results": {"notes": ["Stiffness: no result. A strained cell's calculation didn't finish."]}, "run_times": {"this_calculation": ["VASP, check of an input that wasn't run, unfinished: 3 s on 16 vCPUs (AMD EPYC).", "VASP, revTPSS single point, with its SCF unconverged (56 atoms, 8 k-points, spin-polarised, light settings): 7.8 h on 16 vCPUs (AMD EPYC).", "The learned potential PET-OMat, finite-difference Hessian to precondition DFT's relaxation (28 atoms): 12 s on 4 vCPUs (Intel Xeon).", "VASP, revTPSS relaxation in a fixed cell for the elastic constants, unfinished (28 atoms, 72 k-points, spin-polarised): 5.0 h on 32 vCPUs (AMD EPYC).", "Together these used 285 vCPU-hours."]}}